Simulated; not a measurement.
{"formula": "BaSn2O3", "space_group": "Imma", "property": "spin–orbit splittings at the band edges", "method": {"name": "r²SCAN with spin–orbit coupling", "program": "dft", "known_error": "In our tests on 11 semiconductors with no atom heavier than tellurium, r²SCAN's split-off energies were typically 5% under the measured ones (in Carrier and Wei, arXiv:cond-mat/0403409), while its gaps are usually too narrow, and its spin splittings have had only one test against measurement (Sakano et al., arXiv:1205.3005)."}, "notes": ["The bands, and so the gap, were made self-consistent with spin–orbit coupling, with no atom moved.", "The crystal has an inversion, which with time reversal keeps every level twofold, so no band's spins are split.", "Coordinates of k are in the reciprocal axes of the conventional cell."], "caution": "The crystal's structure or ground state is in some doubt; see the notes after the results.", "structure": {"cell": {"a": 6.203, "b": 8.119, "c": 10.253}, "sites": [["Ba", "4e", 0, 0.25, 0.0459], ["Sn", "8h", 0, 0.0013, 0.6543], ["O", "4e", 0, 0.25, 0.3143], ["O", "8f", 0.2789, 0, 0]], "relaxed_in": "r²SCAN", "starting_structure": "a calculated one from the Open Quantum Materials Database"}, "values": {"r²SCAN_gap_without_the_coupling_eV": 0.93, "r²SCAN_gap_with_the_coupling_eV": 0.93, "valence_top_at": "near k = (0, 0, 0.42)", "conduction_bottom_at": "Γ", "valence_spin_splitting_meV": 0, "valence_spin_splitting_coefficient_α_eV_Å": 0, "conduction_spin_splitting_meV": 0, "conduction_spin_splitting_coefficient_α_eV_Å": 0}, "ground_state": {"method": "r²SCAN", "program": "dft", "energy_above_hull_meV_per_atom": 98, "magnetic_order": "none"}, "notes_on_the_results": {"notes": ["Without the coupling, neither edge is a threefold level that lies clear of the other bands, so no split-off energy is given.", "The remaining notes are on the crystal's structure and ground state.", "Another structure of this formula, one from OQMD in space group C2/c, lies 15 meV per atom below the crystal.", "At its size, the gap in r²SCAN is typically 20 to 40% too narrow, by our tests, and can be under half the real one."]}, "run_times": {"this_property": ["r²SCAN+SOC single point with band energies (12 atoms, 72 k-points, with a search for the band edges over many further k-points): 17 s on 16 vCPUs (AMD EPYC)."]}}